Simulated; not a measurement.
{"formula": "AgCuAl2Te4", "space_group": "I-42m", "property": "point defect", "of": {"defect": "Te vacancy"}, "method": {"name": "DD-RSH-CAM supercell at one k-point, with the atoms held where r²SCAN+rVV10 left them after a search in PBEsol, and corrected for its size", "program": "VASP 6.6.1, with our DFT code for the band gap and the permittivities, and pydefect 0.10.1 for the correction", "known_error": "Seven anion vacancies' levels were 0.2 eV from measured ones on average."}, "notes": ["Charges from +2 to −4 were calculated, in a supercell of 48 atoms whose images lie 11.4 Å apart. There, at one mean-value k-point, away from Γ, VASP relaxed 22 defect structures with PBEsol, and then, with r²SCAN+rVV10, the best at each charge that the defect held. A relaxation stops, often at its first step in the second functional, once it is predicted to gain under 4 meV more in the first or 8 meV in the second, and that gain is counted. One that runs out of steps may have up to 50 meV left. The size correction (after Kumagai and Oba) uses a static permittivity of 9.5 to 10.0 by axis.", "The remaining notes are on the crystal's structure and ground state.", "r²SCAN+rVV10 puts Cu's and Ag's filled d levels too high, so such a compound's gap is typically 0.6 to 1.1 eV too narrow, and can close.", "With spin–orbit coupling a gap in r²SCAN+rVV10 is usually too narrow, so it needn't be nearer the real one than the gap without."], "caution": "Some of these results are doubtful; see the notes after them.", "structure": {"cell": {"a": 6.072, "c": 12.382}, "sites": [["Ag", "2a", 0, 0, 0], ["Cu", "2b", 0, 0, 0.5], ["Al", "4d", 0, 0.5, 0.25], ["Te", "8i", 0.2368, 0.2368, 0.3747]], "relaxed_in": "r²SCAN+rVV10", "starting_structure": "a calculated one from the Alexandria database"}, "values": {"host_band_gap_eV": 1.8, "stable_charges": null, "transition_levels": [{"charges": "+2/0", "above_valence_band_eV": null, "below_conduction_band_eV": null}, {"charges": "0/-1", "above_valence_band_eV": null, "below_conduction_band_eV": null}]}, "ground_state": {"method": "r²SCAN+rVV10", "program": "our DFT code", "energy_above_hull_meV_per_atom": 22, "magnetic_order": "none"}, "notes_on_the_results": {"notes": ["VASP then ran DD-RSH-CAM on six of the defect's structures and on the perfect cell, with the atoms held. Those are the states that were stable in r²SCAN or might become so, and the hybrid hasn't tested any other charge. The valence-band top is the perfect cell's highest level, moved by r²SCAN's step from its k-point to the true top, and the gap of 1.8 eV is DD-RSH-CAM's by our DFT code. These values leave out spin–orbit coupling, which narrows the ground state's gap by 0.17 eV. DD-RSH-CAM's share of exact exchange falls from 100% at short range to 12% at long range, which is the inverse of the crystal's electronic permittivity, and is half way between at 0.4 Å. In our tests DD-RSH-CAM gives Cu₂O its measured gap, but makes those of CuCl, CuBr and CuI 0.5 to 0.8 eV too wide.", "The study in r²SCAN has these doubts. A separate search, for the crystal's doping limits, found this defect lower, with a formation energy at the valence-band top of 2.87 eV at a charge of −1. So which charges are stable isn't settled, nor is any level or energy that this undercuts. The hybrid ran only on its structures, so a level beside a charge of 0 and −1 isn't settled here either.", "As the Fermi level rises through the gap, the defect's charge seems to go from +2 to 0, then −1. (+2/0) isn't settled, and came out 0.32 eV above the valence-band top and 1.49 eV below the conduction-band bottom. It takes more than one electron at once (negative U), and there the charge +1 lies 0.65 eV higher. (0/−1) isn't settled, and came out 0.92 eV above the valence-band top and 0.88 eV below the conduction-band bottom.", "Counting from the valence-band top, the study from r²SCAN+rVV10's energies, in HSE06's gap of 1.5 eV, has (0/−1) at 0.92 eV. That puts (0/−1) 0.57 eV below HSE06's conduction-band bottom. Not all of that study's levels are settled.", "At a charge of +2, its nearest Cu (at first 2.56 Å away) moves about 0.6 Å outwards, its 2 nearest Al (at first 2.65 Å away) move about 0.8 Å outwards, and its nearest Ag (at first 2.74 Å away) moves about 0.45 Å outwards. At a charge of 0, one Ag atom nearby moves 3.8 Å, into the empty site, and then has 2 Al at 2.58 Å, 1 Cu at 2.70 Å and 1 Te at 2.93 Å. At a charge of −1, with one unpaired electron and 71% of the atoms' spin on two Al, one Ag, three Te and one Cu, one Ag atom nearby moves 1.8 Å towards the site, and then has 1 Cu at 2.56 Å, 2 Al at 2.60 to 2.69 Å and 1 Te at 2.98 Å.", "At a charge of 0 it has in effect become Ag on Te's site beside a vacancy of Ag. No barrier to that change was calculated, so a plain vacancy may persist, with other levels. Only the nearest neighbours are listed, so longer bonds may be left out."]}, "run_times": {"this_property": ["Our DFT code, r²SCAN DFPT permittivity and Born charges with their ground state (8 atoms, 5×5×5 k-mesh, 9×9×9 k-mesh for the density and further k-points of its own for the field's response): 2.3 min on 16 vCPUs (AMD EPYC).", "Our DFT code, RPA@r²SCAN dielectric matrix at one q-point with its ground state (8 atoms, 4 k-points, 952 empty bands, 150 eV screening cutoff): 23 s on 16 vCPUs (AMD EPYC).", "Our DFT code, DD-RSH-CAM single point (8 atoms, 75 k-points): 55 s on 16 vCPUs (AMD EPYC).", "Our DFT code, DD-RSH-CAM's screened stand-in single point with band energies (8 atoms, 75 k-points, bands at 3 k-points): 91 s on 16 vCPUs (AMD EPYC).", "Our DFT code, r²SCAN single point, 2 runs (8 atoms): 7 s (36 k-points) and 14 s (200 k-points) on 4 vCPUs (AMD EPYC).", "Our DFT code, r²SCAN single point with band energies, 2 runs (8 atoms, 36 k-points): 10 s (bands at 14 k-points) and 15 s (bands at 49 k-points) on 4 vCPUs (AMD EPYC).", "Our DFT code, HSE06 single point with band energies (8 atoms, 75 k-points, bands at 3 k-points): 83 s on 16 vCPUs (AMD EPYC).", "Our DFT code, r²SCAN single point with band energies (8 atoms, 75 k-points, bands at 4 k-points): 8 s on 4 vCPUs (AMD EPYC).", "Our DFT code, r²SCAN DFPT Γ-point phonons, permittivity and Born charges with their ground state (8 atoms, 5×5×5 k-mesh, 9×9×9 k-mesh for the density and further k-points of its own for the field's response): 2.0 min on 16 vCPUs (AMD EPYC).", "pydefect, finite-size charge corrections, 29 runs: 2 to 3 s each on 4 vCPUs (AMD EPYC), summing to 62 s.", "Its runs, timed or not, include those on the perfect crystal, and the semilocal search for the defect's structures."]}}